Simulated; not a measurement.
{"formula": "CrNiRhPt", "space_group": "Pmmm", "property": "orbital make-up of the electronic states", "method": {"name": "r²SCAN, with Löwdin's projections of the states", "program": "our DFT code", "known_error": "In our tests on 61 crystals, our DFT code and VASP agreed within 0.05 eV on a centre and 1 point on a share nine times in ten, but another choice of orbitals often changes a share by 10 to 60% of itself, and typically moves a centre by 0.1 eV, or by 0.3 for an early metal's d and 0.7 for a metal's p."}, "notes": ["Our DFT code projects the states on free atoms' orbitals, made orthogonal by Löwdin's method, and our own script averages over energy, so counts and shares are approximate.", "A shell's centre is the mean energy of the middle 80% of its filled states, over all its element's atoms, and its marks are the means around their 10% and 90% points. Its count includes its share of the bonds, so a formally empty shell has one too.", "Energies are from the Fermi level, and states are counted down to −12 eV, or −17 for Cr 3d. A shell may have gaps between its marks, so its centre is a mean and needn't be a level. Weight in a distant band can pull a mark far out, and the centre too.", "Densities of states are of both spins, and are converged to about 5%, except beside narrow peaks and in dips. Those at the Fermi level are averaged over about 0.1 eV, so beside a steep edge they take in its tail.", "The rest of the states lies in shells that aren't named, such as most elements' outer s, or in no orbital, as between the atoms. Most metals' empty p shells aren't projected on, so their neighbours' counts and shares take in part of that weight.", "These states are calculated without spin–orbit coupling, which would split Pt 5d.", "The remaining notes are on the crystal's structure and ground state.", "r²SCAN puts the magnetic metals Cr, Fe and Co too low in energy beside many of their compounds, so one that has been made can seem unstable, most of all where that element is among its competing phases.", "r²SCAN can give a metal moments that are too large, or that the real one lacks, and can choose the wrong order."], "structure": {"cell": {"a": 3.627, "b": 3.794, "c": 3.855}, "sites": [["Cr", "1a", 0, 0, 0], ["Ni", "1g", 0, 0.5, 0.5], ["Rh", "1f", 0.5, 0.5, 0], ["Pt", "1d", 0.5, 0, 0.5]], "relaxed_in": "r²SCAN", "starting_structure": "a calculated one from the Alexandria database"}, "values": {"filled_shells": {"Cr 3d": {"electrons_per_atom": 4.9, "centre_eV": -2.36, "lower_mark_eV": -5.1, "upper_mark_eV": -0.4}, "Ni 3d": {"electrons_per_atom": 8.7, "centre_eV": -2.15, "lower_mark_eV": -4.3, "upper_mark_eV": -0.7}, "Rh 4d": {"electrons_per_atom": 8.3, "centre_eV": -2.9, "lower_mark_eV": -5.4, "upper_mark_eV": -0.7}, "Pt 5d": {"electrons_per_atom": 8.9, "centre_eV": -4.03, "lower_mark_eV": -5.7, "upper_mark_eV": -1.3}}, "states_at_the_fermi_level_per_eV_per_atom": 1.05, "mean_states_per_eV_per_atom_in_ranges_from_the_fermi_level": {"−1.5 to 0 eV": 1.28, "−0.3 to 0 eV": 0.99, "0 to 0.3 eV": 1.02, "0 to 1.5 eV": 0.68}, "shares_at_the_fermi_level_percent": {"Ni 3d": 31, "Cr 3d": 30, "Rh 4d": 22, "Pt 5d": 11, "the rest": 6}, "states_at_the_fermi_level_per_eV_per_atom_of_its_element": {"Cr 3d": 1.26, "Ni 3d": 1.3, "Rh 4d": 0.91, "Pt 5d": 0.47}}, "ground_state": {"method": "r²SCAN", "program": "our DFT code", "energy_above_hull_meV_per_atom": 41, "magnetic_order": "ferrimagnetic"}, "notes_on_the_results": {"notes": ["Within 1.5 eV of the Fermi level the density of states, per eV and atom and averaged over about 0.1 eV, is highest (1.66) at the lower end of that range. Within 1.5 eV of the Fermi level it is lowest (0.43) at +1.20 eV."]}, "run_times": {"this_property": ["Our DFT code, r²SCAN single point with density of states (4 atoms, 810 k-points, 5,202-point k-mesh for the density of states, spin-polarised): 28 s on 16 vCPUs (AMD EPYC)."]}}